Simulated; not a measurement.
{"formula": "Sc3Hf2Si4", "space_group": "P4_12_12", "property": "surface energy and work function", "of": {"face": "(1 1 0)", "termination": "Sc5Si4, with 2 Si at 0.54 Å beneath it as cut"}, "method": {"name": "r²SCAN on a slab", "program": "dft", "known_error": "In our r²SCAN tests, work functions were 0.2 eV too low on average and up to 0.7 (37 faces of 16 crystals), and five elements' mean surface energies within 21% of measurement; compounds' are untested."}, "notes": ["The surface stress is rough: in our test on one face of a metal, it went from 0.8 to 1.9 N/m with the mesh and the thickness.", "The slab is bare and stoichiometric. A learned potential (PET-OMat) chose its cut and starting positions, from which r²SCAN relaxed it. A reconstruction may have been missed, and no other thickness was tried.", "The values leave out spin–orbit coupling."], "values": {"surface_energy_J_per_m2": 1.59, "work_function_eV": 4.17, "tensile_surface_stress_averaged_over_directions_N_per_m": 1.0, "outer_atoms_move_out_from_slab_middle_A": {"Sc": {"least": -0.24, "greatest": 0.12}, "Si": 0.04}}, "structure": {"cell": {"a": 7.162, "c": 12.948}, "sites": [["Sc", "4a", 0.1776, 0.1776, 0], ["Sc", "8b", 0.0052, 0.6506, 0.7151], ["Hf", "8b", -0.0012, 0.8578, 0.1232], ["Si", "8b", 0.0529, 0.2988, 0.8129], ["Si", "8b", 0.1476, 0.7926, 0.927]], "relaxed_in": "r²SCAN", "starting_structure": "a calculated one from the Materials Project", "slab": {"atoms": 108, "thickness_A": 15.2, "surface_cell": {"a": 10.13, "b": 12.95, "gamma": 90.0}}}, "ground_state": {"method": "r²SCAN", "program": "dft", "energy_above_hull_meV_per_atom": 26, "magnetic_order": "none"}, "notes_on_the_results": {"notes": ["The cut breaks 18.3 Sc–Si (2.81 to 3.01 Å), 9.2 Sc–Hf (3.12 to 3.72 Å), 6.1 Hf–Si (2.67 to 2.73 Å), 6.1 Sc–Sc (3.35 to 3.58 Å) and 3.1 Si–Si (2.49 Å) bonds per nm², for the two new faces together.", "Another cut of this face gives 1.71 J/m²."]}, "run_times": {"this_property": ["The learned potential PET-OMat, first guess at the structure, which DFT may not use (36 atoms): 15 s on 4 vCPUs (Intel Xeon).", "The learned potential PET-OMat, screening and relaxations of candidate slabs, 4 runs: from 51 s (at most 112 atoms, 1 face) to 3.0 min (at most 112 atoms, 9 faces) on 16 vCPUs (AMD EPYC), summing to 7.4 min.", "r²SCAN relaxation in a fixed cell, 6 runs (cell with vacuum): from 90 s (36 atoms, 36 k-points, 5 steps) to 3.7 min (108 atoms, 12 k-points, 6 steps) on 16 vCPUs (AMD EPYC), summing to 14 min.", "r²SCAN single point, 10 runs: from 60 s (36 atoms, 384 k-points) to 3.6 min (108 atoms, 30 k-points, cell with vacuum) on 16 vCPUs (AMD EPYC), summing to 23 min.", "Together these used 12 vCPU-hours.", "These runs were for 6 cuts of its faces together."]}}